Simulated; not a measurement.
{"formula": "Ca2GeN2", "space_group": "P4_2/mbc", "property": "electric field gradients and quadrupole couplings", "method": {"name": "r²SCAN", "program": "dft", "known_error": "In our tests on 74 crystals, 83 quadrupole couplings of various elements lay typically 10% from the measured ones, and within 25% four times in five, though small ones can be far off."}, "notes": ["The gradients are for atoms at rest. Vzz is the tensor's principal value of largest size. A coupling is the size of eQVzz/h, for the isotope's tabulated quadrupole moment Q (Stone, IAEA, INDC(NDS)-0833, 2021). A site's number counts its element's sites in the structure's order."], "caution": "Some of these results are doubtful; see the notes after them.", "structure": {"cell": {"a": 11.157, "c": 5.016}, "sites": [["Ca", "8h", 0.021, 0.35, 0], ["Ca", "8h", 0.1327, 0.9248, 0], ["Ge", "8h", 0.2454, 0.6558, 0], ["N", "8h", 0.0898, 0.1358, 0], ["N", "8h", 0.1634, 0.5092, 0]], "relaxed_in": "r²SCAN", "starting_structure": "a measured one from the Crystallography Open Database"}, "values": {"sites": {"Ca1": {"Vzz_1e21_V_per_m2": 3.16, "asymmetry": 0.38, "isotope": "43Ca", "quadrupole_coupling_size_MHz": 3.12, "highest_NQR_line_MHz": 0.659}, "Ca2": {"Vzz_1e21_V_per_m2": 1.9, "asymmetry": 0.73, "isotope": "43Ca", "quadrupole_coupling_size_MHz": 1.88, "highest_NQR_line_MHz": 0.379}, "Ge": {"Vzz_1e21_V_per_m2": 18.3, "asymmetry": 0.31, "isotope": "73Ge", "quadrupole_coupling_size_MHz": 86.8, "highest_NQR_line_MHz": 14.4}, "N1": {"Vzz_1e21_V_per_m2": 4.5, "asymmetry": 0.58, "Vzz_axis": "at right angles to c (towards a neighbouring Ge)", "isotope": "14N", "quadrupole_coupling_size_MHz": 2.22, "highest_NQR_line_MHz": 1.99}, "N2": {"Vzz_1e21_V_per_m2": 3.75, "asymmetry": 0.58, "Vzz_axis": "at right angles to c (towards a neighbouring Ge)", "isotope": "14N", "quadrupole_coupling_size_MHz": 1.85, "highest_NQR_line_MHz": 1.66}}}, "ground_state": {"method": "r²SCAN", "program": "dft", "energy_above_hull_meV_per_atom": 0, "magnetic_order": "none"}, "notes_on_the_results": {"notes": ["By Löwdin's projections, N1's p orbital along the axis of Vzz holds 1.30 electrons, and the two across it 1.51 each on average; N2's p orbital along the axis of Vzz holds 1.31 electrons, and the two across it 1.51 each on average. These counts move charge from anions to cations, so they compare only between sites with like neighbours, and to about 0.03 electron. In our tests such counts followed large changes of a gradient, but not always those of about 10%.", "At Ca1, Ca2 and Ge, a coarser mesh of k-points may change the gradient by up to a quarter, or by 0.04 × 10²¹ V/m² where it is small.", "The remaining notes are on the crystal's structure and ground state.", "Learned potentials relaxed some other structures of this formula and put them higher, and DFT didn't calculate them, so one may still be lower.", "The ground state's bands, in r²SCAN, touch or overlap only slightly, and that functional can close a real gap."]}, "run_times": {"this_property": ["r²SCAN single point with electric field gradients, 2 runs (40 atoms): 16 s (80 k-points) and 25 s (160 k-points) on 16 vCPUs (AMD EPYC).", "r²SCAN single point (40 atoms, 160 k-points): 37 s on 16 vCPUs (AMD EPYC).", "Together these used 21 vCPU-minutes."]}}